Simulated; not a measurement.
{"formula": "Ca(HF2)2", "space_group": "Fddd", "property": "lattice thermal conductivity", "of": {"temperature_K": 600}, "method": {"name": "the phonons' Boltzmann equation with three-phonon, four-phonon and isotope scattering, and wave-like tunnelling between branches, on forces from r²SCAN", "program": "The DFT code, phono3py 4.13 and FourPhonon 1.3, with our own scripts for the force constants", "known_error": "In our tests near 300 K, some in PBEsol, crystals that were too anharmonic for this method or had imaginary modes came out at 0.3 to 4 times the measured value."}, "notes": ["The crystal is taken as perfectly ordered, and any mixing of its elements on one kind of site, as in a solid solution, would usually lower the conductivity, and greatly if their masses differ widely.", "Wavevectors q are in the reciprocal axes of the conventional cell.", "The remaining notes are on the crystal's structure and ground state.", "The gap of a halide in r²SCAN is typically 25 to 35% too narrow, by our tests."], "caution": "Some of these results are doubtful; see the notes after them.", "values": {"conductivity_W_per_m_K": null}, "structure": {"origin_choice": 2, "cell": {"a": 5.543, "b": 10.102, "c": 10.517}, "sites": [["Ca", "8a", 0.125, 0.125, 0.125], ["H", "16g", 0.125, 0.125, 0.5053], ["F", "32h", 0.0359, 0.3054, 0.9932]], "relaxed_in": "r²SCAN", "starting_structure": "a calculated one from the Materials Project"}, "ground_state": {"method": "r²SCAN", "program": "dft", "energy_above_hull_meV_per_atom": 0, "magnetic_order": "none"}, "notes_on_the_results": {"notes": ["The conductivity isn't settled, since in displacements as large as thermal motion's at 600 K the cubic forces are 33.8% of the harmonic ones, and we trust force constants of the lattice at rest only up to 30%. The fitted force constants give no imaginary phonon.", "The calculation gives its phonons a mean width of 16.9% of their frequencies, counting none as over 100%, which is too wide for the method, whose limit is 8%. That width may be the method's error, since the crystal has stiff bonds, with phonons up to 2017 cm⁻¹, and where such bonds swing, as in a molecular ion, this method can overstate four-phonon scattering. Without four-phonon scattering, whose calculated rates are unsure once they are so high, the mean width would be 5.7%. The solution itself came to 1.64 W/(m K), as a mean over directions. That and the figures below may be far off, and count as no values. In our tests, crystals that were too anharmonic mostly came out at 0.4 to 0.9 times their measured conductivities, but CuI at 4 times. The force constants were fitted to the forces in 100 randomly displaced supercells, with Born charges found by perturbation theory with r²SCAN.", "By direction, the solution came to 2.10 W/(m K) along a, 1.81 along b and 1.02 along c.", "The heat capacity is 3.22 MJ/(m³ K). In displacements as large as classical thermal motion's, the cubic forces are 34% of the harmonic ones. The strongest bonds set that figure, which says little of a loosely held atom. Over all the modes, most of which carry little heat, the phonons' widths are on average 16.9% of their frequencies, and would be 5.7% without four-phonon scattering. Four-phonon collisions make 47% of the scattering of those that carry the heat.", "Half of the heat is carried by phonons below 86 cm⁻¹, and nine tenths below 249, in a spectrum that reaches 2017 and whose widest gap runs from 682 to 1144. Half is carried by free paths of over 1.1 nm, in modes that hold 3.0% of the heat capacity. Half is carried by phonons that are faster than 2.6 km/s, and half by those that live longer than 0.49 ps. These medians follow whichever modes still carry the heat, so more scattering can raise them. Those figures are of the mean over directions. In the worst one, half of the heat is carried by modes that hold 0.51% of the heat capacity, and the carriers' velocities have a median component that way of 1.8 km/s, and their lifetimes a median of 0.99 ps. In the best, those are 2.8%, 2.1 km/s and 0.33 ps.", "By frequency, in steps of 50 cm⁻¹ from zero, the shares of the heat are 29, 27, 14, 11, 9, 4 and 3%, with 3% above 350. By branch, counted from the lowest at each wavevector, the first 6 carry 22, 21, 7, 4, 7 and 3%, and the other 36 together 35%.", "These are the 8 modes with the largest shares of the heat on this mesh of 700 wavevectors, each with its number of equivalent wavevectors, its frequency, speed and lifetime, and their joint share: branch 2 at q = (0, 1/5, 0), ×2, 28 cm⁻¹, 4.1 km/s, 6.0 ps, 1.8%; branch 2 at q = (0, 1/5, 1/5), ×4, 31 cm⁻¹, 3.7 km/s, 4.1 ps, 1.8%; branch 1 at q = (1/7, 1/5, 1/5), ×8, 34 cm⁻¹, 3.0 km/s, 2.9 ps, 1.7%; branch 1 at q = (0, 0, 1/5), ×2, 15 cm⁻¹, 2.4 km/s, 17 ps, 1.6%; branch 2 at q = (1/7, 1/5, 0), ×4, 32 cm⁻¹, 3.2 km/s, 4.2 ps, 1.6%; branch 2 at q = (1/7, 1/5, 1/5), ×8, 39 cm⁻¹, 3.0 km/s, 2.8 ps, 1.6%; branch 3 at q = (0, 0, 1/5), ×2, 31 cm⁻¹, 4.9 km/s, 3.9 ps, 1.6%; branch 1 at q = (0, 1/5, 1/5), ×4, 24 cm⁻¹, 2.6 km/s, 7.1 ps, 1.5%. The modes nearest Γ also stand for the longer waves that the mesh misses, so their shares, and those of the lowest frequencies, depend on the mesh. The four-phonon rates are sampled at random, so the lifetime and share of a mode that is scattered mostly that way can be far off.", "It would be 56% higher without four-phonon scattering, the same with one isotope of each element, and 1% higher by relaxation times. Tunnelling between modes gives 56% of it, or 0.92 W/(m K), which is left out of the shares of the heat above. Our own correction for the longest sound waves, which phono3py's mesh samples poorly, gives 4% of the conductivity. In grains of 100 nm, whose walls scatter every phonon, it is 1.61 W/(m K), or 98% as much. That includes 0.92 W/(m K) of tunnelling, which was calculated again with the walls' scattering added to the modes' widths. Of the heat in those grains, tunnelling aside, half is carried below 91 cm⁻¹ and nine tenths below 251, and the lowest three branches carry 48%. With tunnelling, the conductivity within such a grain is 2.07 W/(m K) along a, 1.77 along b and 0.98 along c. Tunnelling isn't calculated again for the mean values without four-phonon scattering and with one isotope of each element, but is held at 0.92 W/(m K).", "By the fitted force constants, the lowest optical mode at Γ is 56 cm⁻¹, with 99% of its kinetic energy on F; and the lowest mode of the waves that double the cell, at the zone-boundary point q = (0, 0, 1), is 71 cm⁻¹, with 79% of its kinetic energy on F and 19% on Ca. A mode can be low because its atoms are heavy, so these shares needn't show which atom is held most loosely.", "At 600 K its phonons are strongly damped. Heat then also shifts their frequencies, which is left out, and can change the value by a third or more. The widths and the four-phonon share may be too high, and the conductivity too low, since the crystal has stiff bonds, with phonons up to 2017 cm⁻¹, and where such bonds swing, as in a molecular ion, this method can overstate four-phonon scattering. Hydrogen's zero-point motion is large, and its effect on the force constants is left out. In our test, r²SCAN gave LiH 1.5 times its measured conductivity, and NaH 3 times a pressed pellet's.", "A separate calculation of its harmonic spectrum, by frozen waves, found no imaginary mode at its own wavevectors."]}, "run_times": {"this_property": ["Drawing of randomly displaced supercells: 2 s on 4 vCPUs (Intel Xeon).", "r²SCAN single point, 62 runs: from 9 s (42 atoms, 6 k-points) to 18 s (56 atoms, 2×2×2 k-mesh) on 4 vCPUs (AMD EPYC), summing to 15 min.", "r²SCAN single point, 42 runs (70 atoms): from 6 s (6 k-points) to 13 s (2×2×2 k-mesh) on 16 vCPUs, summing to 6.6 min.", "r²SCAN DFPT permittivity and Born charges with their ground state (14 atoms, 4×4×4 k-mesh, further k-points of its own for the field's response): 6 s on 16 vCPUs (AMD EPYC).", "phono3py and FourPhonon, phonon Boltzmann transport with three-phonon scattering and randomly sampled four-phonon processes, after a fit of force constants to given forces (14 atoms, 700 three-phonon q-points): 6.2 min on 16 vCPUs (AMD EPYC).", "Together these used 4.4 vCPU-hours."]}}